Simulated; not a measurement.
{"formula": "Y5SiS4", "space_group": "I4/m", "property": "electric field gradients and quadrupole couplings", "method": {"name": "r²SCAN", "program": "dft", "known_error": "In our tests on 74 crystals, 83 quadrupole couplings of various elements lay typically 10% from the measured ones, and within 25% four times in five, though small ones can be far off."}, "notes": ["The gradients are for atoms at rest. Vzz is the tensor's principal value of largest size. A coupling is the size of eQVzz/h, for the isotope's tabulated quadrupole moment Q (Stone, IAEA, INDC(NDS)-0833, 2021). A site's number counts its element's sites in the structure's order."], "caution": "Some of these results are doubtful; see the notes after them.", "structure": {"cell": {"a": 8.865, "c": 5.599}, "sites": [["Y", "2a", 0, 0, 0], ["Y", "8h", 0.2032, 0.4014, 0], ["Si", "2b", 0, 0, 0.5], ["S", "8h", 0.0997, 0.6976, 0]], "relaxed_in": "r²SCAN", "starting_structure": "a calculated one from the Alexandria database"}, "values": {"sites": {"Y1": {"Vzz_1e21_V_per_m2": -9.55, "asymmetry": 0.0}, "Y2": {"Vzz_1e21_V_per_m2": -4.79, "asymmetry": 0.06}, "Si": {"Vzz_1e21_V_per_m2": 1.06, "asymmetry": 0.0}, "S": {"Vzz_1e21_V_per_m2": -0.66, "asymmetry": 0.99, "isotope": "33S", "quadrupole_coupling_size_MHz": 1.1, "highest_NQR_line_MHz": 0.637}}}, "ground_state": {"method": "r²SCAN", "program": "dft", "energy_above_hull_meV_per_atom": 0, "magnetic_order": "none"}, "notes_on_the_results": {"notes": ["By Löwdin's projections, S's p orbital along the axis of Vzz holds 1.59 electrons, and the two across it 1.58 each on average. These counts move charge from anions to cations, so they compare only between sites with like neighbours, and to about 0.03 electron. In our tests an imbalance of under 0.2 electron followed the gradient poorly.", "At Y1, Y2 and Si, a coarser mesh of k-points may change the gradient by up to a quarter, or by 0.04 × 10²¹ V/m² where it is small.", "Where the asymmetry is near 1, Vzz's sign and axis say little."]}, "run_times": {"this_property": ["r²SCAN single point with electric field gradients, 2 runs (10 atoms): 8 s (864 k-points) and 16 s (2,048 k-points) on 16 vCPUs (AMD EPYC).", "r²SCAN single point (10 atoms, 384 k-points): 20 s on 4 vCPUs (AMD EPYC).", "Together these used 7.7 vCPU-minutes."]}}